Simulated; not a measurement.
{"formula": "La5Si3O", "space_group": "P6_3/mcm", "property": "electric field gradients and quadrupole couplings", "method": {"name": "r²SCAN", "program": "dft", "known_error": "In our tests on 74 crystals, 83 quadrupole couplings of various elements lay typically 10% from the measured ones, and within 25% four times in five, though small ones can be far off."}, "notes": ["The gradients are for atoms at rest. Vzz is the tensor's principal value of largest size. A coupling is the size of eQVzz/h, for the isotope's tabulated quadrupole moment Q (Stone, IAEA, INDC(NDS)-0833, 2021). A site's number counts its element's sites in the structure's order."], "caution": "Some of these results are doubtful; see the notes after them.", "values": {"sites": {"La1": {"Vzz_1e21_V_per_m2": 8.5, "asymmetry": 0.0, "Vzz_axis": "along c (towards a neighbouring La)", "isotope": "139La", "quadrupole_coupling_size_MHz": 42.3, "highest_NQR_line_MHz": 9.07}, "La2": {"Vzz_1e21_V_per_m2": -5.44, "asymmetry": 0.88, "Vzz_axis": "at right angles to c", "isotope": "139La", "quadrupole_coupling_size_MHz": 27.1, "highest_NQR_line_MHz": 5.33}, "Si": {"Vzz_1e21_V_per_m2": 2.87, "asymmetry": 0.23}, "O": {"Vzz_1e21_V_per_m2": 0.74, "asymmetry": 0.0, "isotope": "17O", "quadrupole_coupling_size_MHz": 0.461, "highest_NQR_line_MHz": 0.138}}}, "structure": {"cell": {"a": 8.952, "c": 6.72}, "sites": [["La", "4d", "1/3", "2/3", 0], ["La", "6g", 0.2296, 0, 0.25], ["Si", "6g", 0.6019, 0, 0.25], ["O", "2b", 0, 0, 0]], "relaxed_in": "r²SCAN", "starting_structure": "a guess, made by putting other elements into a known structure and scaling its cell"}, "ground_state": {"method": "r²SCAN", "program": "dft", "energy_above_hull_meV_per_atom": 25, "magnetic_order": "none"}, "notes_on_the_results": {"notes": ["At Si and O, a coarser mesh of k-points may change the gradient by up to a quarter, or by 0.04 × 10²¹ V/m² where it is small.", "Where the asymmetry is near 1, Vzz's sign and axis say little.", "The remaining notes are on the crystal's structure and ground state.", "Another structure of this formula, one from Alexandria in space group I4/mcm, lies 7 meV per atom below the crystal."]}, "run_times": {"this_property": ["r²SCAN single point with electric field gradients, 2 runs (18 atoms): 16 s (490 k-points) and 19 s (288 k-points) on 16 vCPUs (AMD EPYC)."]}}